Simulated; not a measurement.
{"formula": "AgBiSF2", "space_group": "Cmcm", "property": "spin–orbit splittings at the band edges", "method": {"name": "r²SCAN with spin–orbit coupling", "program": "dft", "known_error": "In our tests on 11 semiconductors with no atom heavier than tellurium, r²SCAN's split-off energies were typically 5% under the measured ones (in Carrier and Wei, arXiv:cond-mat/0403409), while its gaps are usually too narrow, and its spin splittings have had only one test against measurement (Sakano et al., arXiv:1205.3005)."}, "notes": ["The bands, and so the gap, were made self-consistent with spin–orbit coupling, with no atom moved.", "The crystal has an inversion, which with time reversal keeps every level twofold, so no band's spins are split.", "Coordinates of k are in the reciprocal axes of the conventional cell.", "The remaining notes are on the crystal's structure and ground state.", "r²SCAN puts Cu's and Ag's filled d levels too high, so such a compound's gap is typically 1 to 2 eV too narrow, and can close.", "With spin–orbit coupling a gap in r²SCAN is usually too narrow, so it needn't be nearer the real one than the gap without."], "values": {"r²SCAN_gap_without_the_coupling_eV": 2.47, "r²SCAN_gap_with_the_coupling_eV": 2.15, "valence_top_at": "near k = (0.51, 0, 0)", "conduction_bottom_at": "zone-boundary point k = (0, 1, 0)", "valence_spin_splitting_meV": 0, "valence_spin_splitting_coefficient_α_eV_Å": 0, "conduction_spin_splitting_meV": 0, "conduction_spin_splitting_coefficient_α_eV_Å": 0}, "structure": {"cell": {"a": 3.839, "b": 14.141, "c": 7.263}, "sites": [["Ag", "4a", 0, 0, 0], ["Bi", "4c", 0, 0.2613, 0.25], ["S", "4c", 0, 0.896, 0.25], ["F", "8f", 0, 0.3076, 0.5613]], "relaxed_in": "r²SCAN", "starting_structure": "a calculated one from the Open Quantum Materials Database"}, "ground_state": {"method": "r²SCAN", "program": "dft", "energy_above_hull_meV_per_atom": 52, "magnetic_order": "none"}, "notes_on_the_results": {"notes": ["Without the coupling, neither edge is a threefold level that lies clear of the other bands, so no split-off energy is given."]}, "run_times": {"this_property": ["r²SCAN+SOC single point with band energies (10 atoms, 48 k-points, with a search for the band edges over many further k-points): 10 s on 16 vCPUs (AMD EPYC)."]}}